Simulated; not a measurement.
{"formula": "YAgBi2S5", "space_group": "Cmc2_1", "property": "effective masses", "method": {"name": "r²SCAN+rVV10 without spin–orbit coupling or phonons, as the bare bands' conductivity masses, averaged over each edge's carriers at 300 K", "program": "The DFT code and BoltzTraP2 26.3.1", "known_error": "Without spin–orbit coupling, masses in compounds of Tl, Pb, Bi, Po or At can be far off, and in our tests on two lead chalcogenides were about four times the measured ones or more."}, "notes": ["The layers lie in the ac plane.", "By the lengths of its bonds it only just counts as layered, so the mass within its layers needn't be that of separate sheets.", "A carrier's mass is the harmonic mean over directions.", "The distance to the next band is the least at one k-point, among the states within 0.1 eV of the edge.", "Spin–orbit coupling on its heavy atoms can change the masses markedly.", "The remaining notes are on the crystal's structure and ground state.", "The ground state's two gaps alone don't show whether spin–orbit coupling has inverted the bands.", "r²SCAN+rVV10 puts Cu's and Ag's filled d levels too high, so such a compound's gap is typically 0.6 to 1.1 eV too narrow, and can close.", "With spin–orbit coupling a gap in r²SCAN+rVV10 is usually too narrow, unless the bands are inverted, so it needn't be nearer the real one than the gap without."], "caution": "The crystal's structure or ground state is in some doubt; see the notes after the results.", "values": {"electron_mass_mₑ": 0.33, "electron_masses_by_direction_mₑ": {"along a": 0.18, "along b": 0.41, "along c": 0.76}, "electron_mass_within_layers_mₑ": 0.3, "electron_density_of_states_mass_mₑ": 0.37, "effective_density_of_conduction_states_at_300_K_per_cm3": 5.6e+18, "conduction_bottom_at": "Γ", "distance_to_the_next_conduction_band_eV": 0.33, "hole_mass_mₑ": 0.99, "hole_masses_by_direction_mₑ": {"along a": 0.55, "along c": 0.88, "along b": 13}, "hole_mass_within_layers_mₑ": 0.67, "hole_density_of_states_mass_mₑ": 1.5, "effective_density_of_valence_states_at_300_K_per_cm3": 4.5e+19, "valence_top_at": "Γ", "distance_to_the_next_valence_band_eV": 0.24}, "structure": {"cell": {"a": 4.001, "b": 17.246, "c": 12.739}, "sites": [["Ag", "4a", 0, 0.0488, 0], ["Y", "4a", 0, 0.2949, 0.4636], ["Bi", "4a", 0, 0.3635, 0.7813], ["Bi", "4a", 0, 0.3932, 0.1983], ["S", "4a", 0, -0.0064, 0.1751], ["S", "4a", 0, 0.1368, 0.4231], ["S", "4a", 0, 0.1953, 0.1046], ["S", "4a", 0, 0.2141, 0.8092], ["S", "4a", 0, 0.4433, 0.3885]], "relaxed_in": "r²SCAN+rVV10", "starting_structure": "a calculated one from the Alexandria database"}, "ground_state": {"method": "r²SCAN+rVV10", "program": "dft", "energy_above_hull_meV_per_atom": 62, "magnetic_order": "none"}, "notes_on_the_results": {"notes": ["The remaining notes are on the crystal's structure and ground state.", "The crystal's relaxation moved far from the starting structure."]}, "run_times": {"this_property": ["r²SCAN+rVV10 single point with band energies, 6 runs (18 atoms, 81 k-points): from 16 s (bands at 34 k-points) to 70 s (bands at 320 k-points) on 16 vCPUs (AMD EPYC), summing to 4.0 min.", "BoltzTraP2, band interpolation and Boltzmann transport (18 atoms, 4 bands, 429 irreducible k-points): 10 s on 4 vCPUs (AMD EPYC).", "Together these used 65 vCPU-minutes."]}}